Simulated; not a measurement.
{"formula": "NbRu3", "space_group": "I4/mmm", "property": "orbital make-up of the electronic states", "method": {"name": "r²SCAN, with Löwdin's projections of the states", "program": "our DFT code", "known_error": "In our tests on 61 crystals, our DFT code and VASP agreed within 0.05 eV on a centre and 1 point on a share nine times in ten, but another choice of orbitals often changes a share by 10 to 60% of itself, and typically moves a centre by 0.1 eV, or by 0.3 for an early metal's d and 0.7 for a metal's p."}, "notes": ["Our DFT code projects the states on free atoms' orbitals, made orthogonal by Löwdin's method, and our own script averages over energy, so counts and shares are approximate.", "A shell's centre is the mean energy of the middle 80% of its filled states, over all its element's atoms, and its marks are the means around their 10% and 90% points. Its count includes its share of the bonds, so a formally empty shell has one too.", "Energies are from the Fermi level, and states are counted down to −12 eV, or −17 for Nb 4d. A shell may have gaps between its marks, so its centre is a mean and needn't be a level. Weight in a distant band can pull a mark far out, and the centre too.", "Densities of states are of both spins, and are converged to about 5%, except beside narrow peaks and in dips. Those at the Fermi level are averaged over about 0.1 eV, so beside a steep edge they take in its tail.", "The rest of the states lies in shells that aren't named, such as most elements' outer s, or in no orbital, as between the atoms. Most metals' empty p shells aren't projected on, so their neighbours' counts and shares take in part of that weight."], "caution": "The crystal's structure or ground state is in some doubt; see the notes after the results.", "structure": {"cell": {"a": 3.859, "c": 7.821}, "sites": [["Nb", "2a", 0, 0, 0], ["Ru", "2b", 0, 0, 0.5], ["Ru", "4d", 0, 0.5, 0.25]], "relaxed_in": "r²SCAN", "starting_structure": "a calculated one from the Alexandria database"}, "values": {"filled_shells": {"Nb 4d": {"electrons_per_atom": 4.1, "centre_eV": -2.76, "lower_mark_eV": -5.0, "upper_mark_eV": -0.5}, "Ru 4d": {"electrons_per_atom": 7.2, "centre_eV": -2.67, "lower_mark_eV": -4.8, "upper_mark_eV": -0.6}}, "states_at_the_fermi_level_per_eV_per_atom": 0.95, "mean_states_per_eV_per_atom_in_ranges_from_the_fermi_level": {"−1.5 to 0 eV": 1.28, "−0.3 to 0 eV": 1.19, "0 to 0.3 eV": 0.85, "0 to 1.5 eV": 0.82}, "shares_at_the_fermi_level_percent": {"Ru 4d": 73, "Nb 4d": 17, "the rest": 10}, "states_at_the_fermi_level_per_eV_per_atom_of_its_element": {"Nb 4d": 0.65, "Ru 4d": 0.92}}, "ground_state": {"method": "r²SCAN", "program": "our DFT code", "energy_above_hull_meV_per_atom": 107, "magnetic_order": "none"}, "notes_on_the_results": {"notes": ["Within 1.5 eV of the Fermi level the density of states, per eV and atom and averaged over about 0.1 eV, is highest (1.55) at −0.45 eV. Within 1.5 eV of the Fermi level it is lowest (0.66) at +0.65 eV.", "The remaining notes are on the crystal's structure and ground state.", "Another structure of this formula, one from our own calculations in space group C2/m, lies 101 meV per atom below the crystal."]}, "run_times": {"this_property": ["Our DFT code, r²SCAN single point with density of states (4 atoms, 10×10×10 k-mesh, 19×19×19 k-mesh for the density of states): 33 s on 4 vCPUs (Intel Xeon)."]}}